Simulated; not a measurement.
{"formula": "Rb2BiPuO6", "space_group": "Fm-3m", "property": "orbital make-up of the electronic states", "method": {"name": "r²SCAN+U (U = 1 eV on Pu), with Löwdin's projections of the states", "program": "dft", "known_error": "We haven't tested it with a U on an f shell, and without a U another choice of orbitals often changes a share by 10 to 60% of itself, and typically moves a centre by 0.1 eV, or by 0.3 for an early metal's d and 0.7 for a metal's p."}, "notes": ["The DFT code projects the states on free atoms' orbitals, made orthogonal by Löwdin's method, and our own script averages over energy, so counts and shares are approximate.", "A shell's centre is the mean energy of the middle 80% of its filled states, over all its element's atoms, and its marks are the means around their 10% and 90% points. Its count includes its share of the bonds, so a formally empty shell has one too.", "What a shell has below the lowest energy that is counted, as in the 2s bands of N, O and F, is left out, so its count can be short.", "Energies are from the valence-band top, and states are counted down to −12 eV, or −17 for Rb 4p and Bi 6s. A shell may have gaps between its marks, so its centre is a mean and needn't be a level. Weight in a distant band can pull a mark far out, and the centre too.", "The U lowers the filled states of the shell that it acts on and raises the empty ones, so these figures depend on its size.", "In reality the 5f states of Pu are much changed by spin–orbit coupling and by correlation, which are left out, so their figures are only a rough guide.", "The shares of the highest filled and the lowest empty state are means over any states that are degenerate with them. Those within 0.3 eV can differ, since a flatter band nearby can outweigh that state.", "The rest of the states lies in shells that aren't named, such as most elements' outer s, or in no orbital, as between the atoms. Most metals' empty p shells aren't projected on, so their neighbours' counts and shares take in part of that weight.", "The d shell of Pu is wide enough to take in part of the neighbours' states, so its weight in the filled states can be too high.", "These states are calculated without spin–orbit coupling, which would split Bi 6p and Rb 4p.", "The remaining notes are on the crystal's structure and ground state.", "With spin–orbit coupling a gap in r²SCAN+U is usually too narrow, so it needn't be nearer the real one than the gap without.", "r²SCAN+U can choose the wrong magnetic order, or give one to a crystal that really has none."], "caution": "The crystal's structure or ground state is in some doubt; see the notes after the results.", "structure": {"cell": {"a": 8.679}, "sites": [["Rb", "8c", 0.25, 0.25, 0.25], ["Bi", "4a", 0, 0, 0], ["Pu", "4b", 0.5, 0.5, 0.5], ["O", "24e", 0.2673, 0, 0]], "relaxed_in": "r²SCAN+U (U = 1 eV on Pu)", "starting_structure": "a calculated one from the Alexandria database"}, "values": {"filled_shells": {"Rb 4p": {"electrons_per_atom": 5.9, "centre_eV": -9.29, "lower_mark_eV": -9.4, "upper_mark_eV": -8.9}, "Bi 6s": {"electrons_per_atom": 1.7, "centre_eV": -8.44, "lower_mark_eV": -11.5, "upper_mark_eV": -1.0}, "Bi 6p": {"electrons_per_atom": 1.2, "centre_eV": -4.06, "lower_mark_eV": -5.2, "upper_mark_eV": -2.0}, "Pu 6d": {"electrons_per_atom": 1.7, "centre_eV": -3.45, "lower_mark_eV": -6.3, "upper_mark_eV": -2.9}, "Pu 5f": {"electrons_per_atom": 4.7, "centre_eV": -2.35, "lower_mark_eV": -3.5, "upper_mark_eV": -1.0}, "O 2p": {"electrons_per_atom": 4.7, "centre_eV": -2.36, "lower_mark_eV": -4.3, "upper_mark_eV": -0.9}}, "shares_within_0.3_eV_of_the_valence_band_top_percent": {"O 2p": 55, "Pu 5f": 22, "Bi 6s": 12, "Bi 6p": 1, "the rest": 10}, "shares_within_0.3_eV_of_the_conduction_band_bottom_percent": {"Pu 5f": 73, "O 2p": 20, "Bi 6p": 3, "the rest": 4}, "shares_of_the_highest_filled_state_percent": {"O 2p": 55, "Pu 5f": 20, "Bi 6s": 15, "Bi 6p": 1, "the rest": 10}, "shares_of_the_lowest_empty_state_percent": {"Pu 5f": 74, "O 2p": 16, "Bi 6p": 6, "the rest": 4}}, "ground_state": {"method": "r²SCAN+U", "program": "dft", "energy_above_hull_meV_per_atom": 20, "magnetic_order": "antiferromagnetic"}, "notes_on_the_results": {"notes": ["The highest energy at which Rb 4p holds most of the states is −9.08 eV, with no empty range between that and the next filled states.", "The remaining notes are on the crystal's structure and ground state.", "The ground state's moments on plutonium are the spins alone, without the orbital moments that spin–orbit coupling brings. The real moments on plutonium, and their order, may be quite different, or they may vanish.", "The electrons with a U may settle in several states, and this is the lowest that a search found in this cell."]}, "run_times": {"this_property": ["r²SCAN+U single point with density of states (20 atoms, 5×5×5 k-mesh, 11×11×11 k-mesh for the density of states, spin-polarised): 65 s on 16 vCPUs (AMD EPYC)."]}}